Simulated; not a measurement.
{"material": "amorphous SiO₂/largely crystalline HfO₂ with an oxide layer of 75% P and 25% Pr", "family": "dipole layers between amorphous silica and largely crystalline hafnia", "design": {"dopant": "P", "codopant": "Pr", "share": 25}, "added_cations_1e14_per_cm2": {"P": 5.44, "Pr": 1.81}, "method": "Learned potentials made this structure. NEP89 quenched the two films, and PET-MAD relaxed them, and then, with every mass set to 25 u, melted the middle of the stack at 5000 K, held it at 3200 K for 4.5 ps, cooled it to 1400 K in 9 ps and then to 100 K, and relaxed it. r²SCAN in our DFT code at 500 eV (PAW, Γ point, dipole correction) then relaxed it for up to 12 steps, towards 0.12 eV/Å. Atoms tagged 0 stayed where the potentials put them, and those tagged 2 moved as one body. The undoped stacks' and crystalline oxides' values were calculated beforehand in our DFT code, with the same PAW files. A threshold shift is the vacuum step of a blank, which is the same stack with a layer of HfO₂, less this stack's. The learned potential is poor for open 4f shells, so it melted La in place of Pr, and only the DFT relaxation tells the two apart. There Pr is trivalent, with its 4f electrons held in the core, so their levels are left out of the gap. In trials with P alone, no chain of bonds joined the silica to the hafnia in 3 of 16 cells. The shift of such a cell is that of two separate faces with the oxide between them, and not of a bonded gate stack.", "check_against_measurements": "This method missed its check: for six elements, differences between mean shifts were 0.32 V off, where 0.25 was allowed and predicting no change gives 0.44. That supports a large change's direction, and not its size. The other quantities are unchecked. No measured shift was compared for P. No measured shift was compared for Pr.", "limits": "There is no silicon channel, gate metal or fixed charge, and the layer was put at the interface by hand. The potentials have no explicit long-range electrostatics. PET-MAD's energies favour large dipoles more than r²SCAN's do, so it probably exaggerates differences between layers. The slab's free faces can set its gap. The melt's height is fixed by an assumed volume for each oxide, which the added thickness mostly repeats.", "note": "This is one small glass. Its step scatters from glass to glass by 0.6 to 1.2 V, depending on the layer, so only the mean of many is a prediction. A state's shares are as our DFT code divides it among the atoms, and another division would give other shares.", "caution": "Some of these results are doubtful; see the notes after them.", "zero_of_the_shifts": "The blank only adds HfO₂ to HfO₂, which should shift nothing, yet its vacuum step lies 0.26 ± 0.05 V from that of the stack with no layer, for an unknown cause. So the zero of these shifts is unsure by about that much, and those from the blank were mostly more negative than the measured ones.", "threshold_shift_of_all_cells_V": {"mean": -0.481, "standard_error": 0.098, "cells": 127, "mean_from_the_stack_with_no_layer": -0.208}, "left_out_of_the_mean_because": "the gap was under 0.2 eV", "r2SCAN": {"vacuum_step_hafnia_less_silica_eV": 0.412, "slab_gap_eV": 0.04, "highest_filled_state_shares": {"O": 0.96, "Si": 0.0, "Hf": 0.04, "Pr": 0.0, "P": 0.0}, "lowest_empty_state_shares": {"O": 0.96, "Si": 0.0, "Hf": 0.04, "Pr": 0.0, "P": 0.0}, "threshold_shift_V": -1.328, "largest_force_left_eV_per_angstrom": 0.095, "dopants": {"P": {"effective_coordination_number": 3.6, "oxygen_bond_angstrom": 1.537, "share_of_its_oxygens_on_Si": 0.29, "share_of_its_oxygens_on_Hf": 0.48}, "Pr": {"effective_coordination_number": 5.47, "oxygen_bond_angstrom": 2.39, "share_of_its_oxygens_on_Si": 0.25, "share_of_its_oxygens_on_Hf": 0.5}}, "Si_O_Si_bridges": 43, "oxygens_on_one_Si": 11, "O_O_bonds": 0}, "structure_from_the_learned_potentials": {"cell_angstrom": [10.5, 10.5, 31.0], "elements": "O O O O O O O O O O Si O O Si O Si O Si Si Si O O Si O Si Si O O O O O O O O O Si Si Si Si O O O O Si Si Si Si O O O O O O Si O Si Si Si O Si Si O O O Si O O O O O O O O O Hf O O Hf O O O O Hf Hf O Hf Hf O O O O O O O Hf Hf Hf O O O Hf O O O O Hf O O O O O Hf Hf O O O O Hf O O O Hf Hf O O Hf Hf O O O Hf O Hf O O Hf Hf O Hf O Hf O O O O O O Pr O O P P O P O O O P O O O Pr P O O O O O O P", "tags": "11111101011001100110110011000111111010000000110010101101010001010100000021221212222211112112111112211221111222121222221121212211222221111121221111111111111111111111111111", "positions_angstrom": [[3.325, 7.21, 12.926], [5.772, 6.197, 12.729], [8.906, 10.0, 10.914], [1.046, 0.475, 10.575], [9.708, 5.272, 11.514], [7.933, 6.816, 13.486], [4.453, 9.65, 7.147], [9.131, 3.284, 13.396], [8.537, 1.467, 6.698], [7.939, 7.053, 10.915], [4.2, 5.939, 12.434], [7.376, 3.233, 5.385], [0.946, 4.693, 7.387], [2.428, 3.487, 12.985], [6.178, 0.179, 11.032], [6.876, 3.673, 9.309], [5.668, 2.308, 6.91], [7.587, 10.263, 11.862], [1.205, 2.127, 10.66], [7.638, 4.477, 6.426], [7.518, 4.625, 10.385], [6.976, 2.12, 9.726], [7.037, 1.801, 6.17], [3.736, 7.984, 9.206], [2.972, 5.984, 17.053], [10.177, 10.226, 9.949], [4.227, 7.091, 6.799], [0.634, 2.072, 6.979], [2.06, 8.692, 7.28], [9.023, 1.449, 15.361], [3.677, 4.493, 13.019], [4.048, 5.849, 10.777], [8.087, 0.909, 12.897], [10.319, 2.741, 11.206], [0.991, 8.551, 12.007], [10.15, 5.696, 7.411], [9.992, 0.751, 16.513], [1.544, 3.213, 7.716], [5.978, 0.838, 9.558], [6.539, 0.26, 5.794], [0.088, 8.867, 9.113], [5.784, 6.479, 8.776], [7.687, 3.846, 7.924], [4.573, 2.698, 8.036], [6.875, 7.358, 12.191], [4.831, 7.009, 9.962], [0.469, 8.68, 7.531], [9.09, 5.178, 6.286], [5.542, 7.961, 11.044], [5.279, 3.87, 8.951], [7.126, 8.946, 12.634], [10.352, 9.984, 6.755], [2.431, 2.452, 11.697], [9.173, 1.701, 13.799], [9.738, 0.863, 8.885], [10.121, 3.944, 12.295], [5.798, 6.813, 7.168], [8.7, 5.749, 10.353], [4.536, 1.378, 8.992], [9.944, 0.983, 7.285], [3.575, 8.362, 7.617], [9.691, 9.669, 16.566], [6.461, 5.6, 6.34], [1.054, 4.324, 12.946], [6.073, 9.755, 7.01], [1.061, 0.916, 15.806], [9.519, 5.755, 8.904], [6.605, 8.215, 6.858], [3.15, 3.108, 7.376], [6.627, 10.364, 8.426], [1.504, 2.949, 9.304], [10.481, 7.232, 7.014], [4.702, 1.351, 23.797], [4.632, 1.854, 20.404], [1.2, 8.072, 25.187], [1.197, 9.326, 23.604], [6.844, 5.803, 15.542], [6.449, 5.488, 24.086], [9.843, 1.479, 17.889], [1.202, 6.601, 23.799], [6.448, 4.113, 25.557], [8.196, 9.328, 23.604], [9.949, 5.489, 24.087], [4.702, 2.821, 25.188], [3.136, 6.891, 18.426], [1.398, 4.216, 21.395], [6.726, 1.428, 20.388], [8.268, 10.466, 19.748], [8.199, 6.604, 23.797], [9.609, 7.76, 21.484], [0.765, 5.138, 19.764], [1.203, 4.075, 23.607], [3.12, 10.426, 21.913], [6.442, 10.384, 21.822], [4.281, 3.337, 18.452], [9.988, 6.562, 19.965], [2.525, 1.425, 20.665], [2.951, 1.673, 25.614], [2.949, 4.114, 25.565], [1.265, 0.393, 19.558], [8.385, 9.229, 21.49], [9.945, 1.674, 25.614], [2.951, 6.924, 25.615], [6.482, 5.398, 21.968], [3.073, 5.231, 21.971], [0.228, 7.835, 16.549], [8.143, 5.507, 19.98], [6.449, 9.364, 25.562], [8.2, 1.356, 23.788], [4.7, 6.603, 23.795], [2.889, 2.659, 22.245], [9.947, 0.238, 24.088], [4.498, 3.681, 21.581], [6.448, 6.922, 25.614], [9.949, 6.924, 25.613], [4.706, 9.327, 23.602], [4.697, 4.076, 23.606], [2.949, 0.238, 24.087], [7.27, 8.098, 20.09], [0.646, 2.393, 21.03], [1.199, 1.351, 23.804], [4.658, 9.399, 21.157], [4.701, 8.072, 25.186], [6.28, 6.652, 17.914], [2.95, 9.365, 25.556], [8.2, 2.822, 25.183], [10.007, 1.132, 19.946], [9.602, 7.43, 18.154], [8.2, 4.08, 23.601], [6.454, 1.671, 25.611], [8.199, 8.073, 25.188], [9.948, 4.116, 25.558], [6.452, 0.236, 24.086], [4.878, 7.505, 21.136], [6.462, 2.855, 21.791], [8.134, 4.154, 21.481], [6.202, 6.37, 20.185], [9.727, 0.174, 21.864], [1.2, 2.824, 25.191], [5.174, 4.59, 19.774], [2.95, 5.486, 24.091], [9.944, 9.366, 25.559], [9.957, 5.024, 21.968], [1.68, 8.746, 17.663], [4.0, 1.324, 17.75], [2.299, 2.499, 14.302], [9.259, 6.622, 15.541], [3.176, 9.213, 12.052], [3.043, 4.421, 17.342], [5.7, 4.305, 17.117], [5.391, 0.707, 17.953], [7.874, 6.954, 15.026], [2.507, 0.086, 13.828], [0.532, 7.652, 13.186], [8.464, 2.565, 20.297], [7.316, 8.239, 15.546], [0.264, 1.203, 13.466], [5.816, 5.752, 16.756], [5.599, 10.292, 19.243], [2.823, 3.386, 19.848], [1.679, 6.448, 16.246], [7.576, 8.917, 17.89], [2.337, 8.183, 18.941], [4.443, 6.305, 16.233], [0.619, 8.458, 14.466], [5.984, 10.434, 16.815], [3.394, 9.112, 19.505], [6.253, 1.966, 18.377], [1.291, 7.771, 19.935], [1.555, 1.113, 14.378]]}, "structure_after_r2SCAN": {"cell_angstrom": [10.5, 10.5, 31.0], "elements": "O O O O O O O O O O Si O O Si O Si O Si Si Si O O Si O Si Si O O O O O O O O O Si Si Si Si O O O O Si Si Si Si O O O O O O Si O Si Si Si O Si Si O O O Si O O O O O O O O O Hf O O Hf O O O O Hf Hf O Hf Hf O O O O O O O Hf Hf Hf O O O Hf O O O O Hf O O O O O Hf Hf O O O O Hf O O O Hf Hf O O Hf Hf O O O Hf O Hf O O Hf Hf O Hf O Hf O O O O O O Pr O O P P O P O O O P O O O Pr P O O O O O O P", "tags": "11111101011001100110110011000111111010000000110010101101010001010100000021221212222211112112111112211221111222121222221121212211222221111121221111111111111111111111111111", "positions_angstrom": [[3.53, 7.126, 13.065], [5.919, 6.11, 12.633], [8.937, 9.965, 10.903], [1.06, 0.482, 10.544], [9.722, 5.245, 11.513], [8.095, 6.781, 13.345], [4.453, 9.65, 7.147], [9.244, 3.248, 13.432], [8.537, 1.467, 6.698], [7.975, 7.067, 10.828], [4.322, 5.877, 12.442], [7.376, 3.233, 5.385], [0.946, 4.693, 7.387], [2.505, 3.476, 12.936], [6.197, 0.168, 11.034], [6.876, 3.673, 9.309], [5.668, 2.308, 6.91], [7.628, 10.244, 11.847], [1.233, 2.114, 10.653], [7.638, 4.477, 6.426], [7.529, 4.618, 10.384], [6.975, 2.117, 9.719], [7.037, 1.801, 6.17], [3.736, 7.984, 9.206], [3.244, 5.821, 16.869], [10.204, 10.229, 9.94], [4.227, 7.091, 6.799], [0.634, 2.072, 6.979], [2.06, 8.692, 7.28], [9.168, 1.296, 15.308], [3.803, 4.417, 12.989], [4.064, 5.847, 10.792], [8.158, 0.892, 12.87], [10.358, 2.733, 11.218], [1.334, 8.536, 11.897], [10.15, 5.696, 7.411], [10.189, 0.624, 16.419], [1.544, 3.213, 7.716], [5.978, 0.838, 9.558], [6.539, 0.26, 5.794], [0.088, 8.867, 9.113], [5.784, 6.479, 8.776], [7.687, 3.846, 7.924], [4.573, 2.698, 8.036], [6.969, 7.323, 12.138], [4.824, 7.001, 9.955], [0.469, 8.68, 7.531], [9.09, 5.178, 6.286], [5.557, 7.95, 11.035], [5.279, 3.87, 8.951], [7.149, 8.919, 12.61], [10.352, 9.984, 6.755], [2.486, 2.448, 11.652], [9.283, 1.648, 13.761], [9.738, 0.863, 8.885], [10.187, 3.939, 12.301], [5.798, 6.813, 7.168], [8.725, 5.727, 10.348], [4.536, 1.378, 8.992], [9.944, 0.983, 7.285], [3.575, 8.362, 7.617], [9.915, 9.535, 16.5], [6.461, 5.6, 6.34], [1.145, 4.337, 12.894], [6.073, 9.755, 7.01], [1.232, 0.824, 15.719], [9.519, 5.755, 8.904], [6.605, 8.215, 6.858], [3.15, 3.108, 7.376], [6.627, 10.364, 8.426], [1.504, 2.949, 9.304], [10.481, 7.232, 7.014], [5.014, 1.197, 23.59], [4.928, 1.834, 20.126], [1.512, 7.918, 24.98], [1.509, 9.172, 23.397], [7.115, 5.673, 15.373], [6.761, 5.333, 23.88], [10.088, 1.389, 17.778], [1.514, 6.446, 23.592], [6.76, 3.958, 25.35], [8.508, 9.174, 23.397], [10.261, 5.335, 23.88], [5.014, 2.666, 24.982], [3.455, 6.729, 18.237], [1.679, 4.031, 21.189], [7.009, 1.268, 20.171], [8.533, 10.309, 19.556], [8.511, 6.449, 23.59], [9.853, 7.59, 21.229], [1.027, 4.87, 19.492], [1.515, 3.92, 23.4], [3.475, 10.352, 21.699], [6.727, 10.244, 21.626], [4.62, 3.172, 18.217], [10.286, 6.361, 19.754], [2.826, 1.229, 20.378], [3.263, 1.519, 25.408], [3.261, 3.96, 25.358], [1.527, 0.174, 19.363], [8.654, 9.084, 21.305], [10.257, 1.52, 25.407], [3.263, 6.77, 25.408], [6.729, 5.19, 21.747], [3.373, 5.056, 21.749], [0.487, 7.686, 16.388], [8.417, 5.352, 19.8], [6.761, 9.21, 25.355], [8.512, 1.202, 23.581], [5.012, 6.448, 23.588], [3.222, 2.535, 21.962], [10.259, 0.084, 23.881], [4.885, 3.572, 21.375], [6.76, 6.767, 25.407], [10.261, 6.77, 25.406], [5.018, 9.173, 23.395], [5.009, 3.921, 23.399], [3.261, 0.084, 23.88], [7.466, 7.966, 19.958], [0.987, 2.192, 20.836], [1.511, 1.196, 23.597], [4.96, 9.17, 21.018], [5.013, 7.918, 24.98], [6.548, 6.502, 17.73], [3.262, 9.211, 25.349], [8.512, 2.668, 24.976], [10.286, 0.965, 19.778], [9.846, 7.25, 17.978], [8.512, 3.926, 23.394], [6.766, 1.517, 25.404], [8.511, 7.918, 24.981], [10.26, 3.961, 25.351], [6.764, 0.081, 23.879], [5.123, 7.269, 20.946], [6.771, 2.665, 21.603], [8.422, 3.986, 21.29], [6.49, 6.199, 19.968], [10.018, 0.001, 21.667], [1.512, 2.67, 24.984], [5.458, 4.446, 19.544], [3.262, 5.332, 23.884], [10.256, 9.211, 25.352], [10.273, 4.869, 21.718], [1.956, 8.575, 17.512], [4.199, 1.125, 17.648], [2.369, 2.496, 14.259], [9.522, 6.502, 15.33], [3.548, 9.132, 12.198], [3.329, 4.256, 17.175], [5.994, 4.149, 16.919], [5.588, 0.484, 17.798], [8.122, 6.851, 14.879], [2.669, 0.109, 13.734], [0.682, 7.682, 13.001], [8.749, 2.4, 20.12], [7.571, 8.113, 15.451], [0.377, 1.152, 13.398], [6.085, 5.606, 16.565], [5.834, 10.132, 19.124], [3.069, 3.252, 19.626], [1.932, 6.292, 16.099], [7.832, 8.768, 17.742], [2.623, 7.988, 18.768], [4.71, 6.135, 16.037], [0.869, 8.38, 14.343], [6.102, 10.151, 16.672], [3.641, 8.923, 19.392], [6.509, 1.735, 18.119], [1.584, 7.505, 19.745], [1.681, 1.086, 14.286]]}, "notes_on_the_results": {"known_limit": "Where our DFT code holds a lanthanide's 4f shell in the core, it uses pslibrary's PAW files with an added f projector. That projector was set by agreement with VASP, so a repeat in VASP isn't wholly independent. "}, "run_times": ["melt and quench of 2 cells with the learned potential PET-MAD, 64 runs (170 atoms): 2,153 to 7,219 s each on 4 vCPUs (AMD EPYC, Intel Xeon).", "r²SCAN relaxation in our DFT code, 128 runs (170 atoms): 154 to 1,458 s each on 16 vCPUs (AMD EPYC, Intel Xeon).", "HSE06 single point in our DFT code, 4 runs (170 atoms): 589 to 889 s each on 16 vCPUs (AMD EPYC, Intel Xeon)."]}